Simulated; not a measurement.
{"property": "formation energy of a vacancy, by several methods", "host": "Al2O3", "host_structure": "θ-phase", "defect": "neutral vacancy of O, on that one of its 3 unlike sites whose bonds in r²SCAN's perfect crystal are about Al 1.75, Al 1.87, Al 1.87 Å", "charge": 0, "unpaired_electrons": 0, "definition": "The energy to take one atom of O out of the crystal and into half a free O₂ molecule in its triplet, which each method calculates in a box of 11 Å at Γ, with no empirical correction. The vacancy was relaxed from one slightly shaken start, and no other form or spin was sought. The neutral state needn't be the stable one.", "in_every_method": "The structures are r²SCAN's, in fixed supercells on the host's r²SCAN lattice, and the other methods' values are at those. A method shares the doubts of those that it builds on. There is no zero-point, thermal or spin–orbit term, and the two functionals have no added dispersion term. The values are for supercells with no spin polarisation, and a state with opposite moments on two parts of the defect can be lower.", "check_against_measurements": "The measured energies are few and unsure, and were converted to these references. Those of O vacancies are in MgO, SrO, BaO, Cu₂O and ThO₂, where ThO₂'s is of an ionised vacancy, and the methods agree far better with each other than with MgO's, BaO's and ThO₂'s. Those of F centres are in CsCl, CsBr and CsI.", "methods": [{"method": "r²SCAN", "program": "dft", "how": "Plane-wave PAW DFT at 520 eV, in 240 sites. The structures were relaxed with Γ alone, and the value is from single points with one mean-value k-point.", "known_error": "It missed 5 measured O vacancies by 0.98 eV on average (at worst 1.89 too low), and 3 F centres by 0.27.", "formation_energy_eV": 7.09}, {"method": "HSE06", "program": "dft", "how": "r²SCAN's value, plus the change from r²SCAN to HSE06 in self-consistent single points, in 100 sites at 520 eV with 2×2×2 k-points.", "known_error": "It missed 5 measured O vacancies by 1.25 eV on average (at worst 2.31 too low), and 3 F centres by 0.53.", "formation_energy_eV": 6.77}, {"method": "RPA+ on r²SCAN's orbitals", "program": "dft", "how": "r²SCAN's value, plus the change from r²SCAN to exact exchange with random-phase correlation and a local short-range correction, evaluated once on r²SCAN's orbitals. That is for the whole cell of 100 sites at 500 eV, without the cores' correlation, at the one k-point (½, ½, 0).", "known_error": "It missed 5 measured O vacancies by 0.90 eV on average (at worst 1.82 too low), and 3 F centres by 0.13.", "formation_energy_eV": 7.09, "each_run_with_its_scf": ["8.7 minutes on 32 vCPUs, with 18 GiB", "8.9 minutes on 32 vCPUs, with 17 GiB", "0.5 minutes on 32 vCPUs, with 3 GiB"]}, {"method": "RPA+ on HSE06's orbitals", "program": "dft", "how": "HSE06's value, plus the change from HSE06 to exact exchange with random-phase correlation and a local short-range correction, evaluated once on HSE06's orbitals. That is for the whole cell of 100 sites at 500 eV, without the cores' correlation, at the one k-point (½, ½, 0).", "known_error": "It missed 5 measured O vacancies by 0.86 eV on average (at worst 1.76 too low), and 3 F centres by 0.12.", "formation_energy_eV": 7.13, "each_run_with_its_scf": ["11.4 minutes on 32 vCPUs, with 27 GiB", "11.7 minutes on 32 vCPUs, with 27 GiB", "1.1 minutes on 32 vCPUs, with 3 GiB"]}, {"method": "CCSD(T) embedded in RPA+", "program": "dft", "how": "The value in RPA+ on HSE06's orbitals, plus the change when coupled cluster with singles, doubles and perturbative triples replaces it for 64 electrons on and around 8 O and 3 Al in the perfect crystal, and for the same region with its defect, in the same cell and at the same k-point. It keeps about 8 to 11 virtual natural orbitals for each occupied one, with an MP2 correction for more. The rest of the crystal stays in RPA+. The molecule is wholly in CCSD(T).", "known_error": "It missed 5 measured O vacancies by 0.84 eV on average (at worst 1.71 too low), and 3 F centres by 0.05. More virtual orbitals raised MgO's by 0.03 eV, but a Schottky pair's in NaCl by 0.27. No larger region was tried, and it could move a value by tenths of an eV.", "formation_energy_eV": 7.36, "each_run_with_its_scf_and_rpa": ["40.1 minutes on 32 vCPUs, with 40 GiB", "33.4 minutes on 32 vCPUs, with 41 GiB", "1.1 minutes on 32 vCPUs, with 3 GiB", "3.3 minutes on 32 vCPUs, with 8 GiB"]}], "warnings_in_those_runs": {"correlation_precision": "With these settings, the correlated method runs partly below double precision."}, "structures": {"about": "r²SCAN's places in the smaller cell, in Å, of the atoms near the change, in the perfect crystal and then with each defect. A star marks CCSD(T)'s region.", "unit_cell_ang": [[0.0, 2.909, 0.0], [-1.365, 0.0, 5.451], [5.903, -1.455, 0.0]], "supercell_ang": [[4.539, -7.273, 5.452], [-4.539, -7.273, -5.452], [2.729, 0.0, -10.903]], "atoms": ["O* 0.00 0.00 0.00 → absent", "Al* -0.40 0.00 -1.71 → -0.35 0.00 -1.53", "Al* -0.32 -1.45 1.14 → -0.33 -1.47 1.12", "Al* -0.32 1.45 1.14 → -0.32 1.47 1.12", "O* -0.47 0.00 2.50 → -0.48 0.00 2.45", "O* 1.52 1.45 1.77 → 1.51 1.44 1.73", "O* 1.52 -1.45 1.77 → 1.51 -1.44 1.73", "O* -2.16 1.45 0.81 → -2.16 1.45 0.80", "O* -2.16 -1.45 0.81 → -2.16 -1.45 0.80", "O* -1.34 1.45 -2.00 → -1.33 1.43 -1.98", "O* -1.34 -1.45 -2.00 → -1.33 -1.43 -1.98", "O 0.00 2.91 0.00 → 0.00 2.92 -0.01", "O 0.00 -2.91 0.00 → 0.00 -2.93 -0.01", "O 2.41 -1.45 -1.19 → 2.42 -1.46 -1.19", "O 2.41 1.45 -1.19 → 2.42 1.46 -1.19", "O 0.89 0.00 -2.95 → 0.89 0.00 -2.93", "Al -3.09 0.00 0.52 → -3.10 0.00 0.51", "Al 2.81 -1.45 0.52 → 2.82 -1.45 0.51", "Al 2.81 1.45 0.52 → 2.82 1.45 0.51"]}, "run_times": ["r²SCAN relaxation of the crystal, in the DFT code (10 atoms): 22 s on 16 vCPUs (AMD EPYC).", "r²SCAN relaxation, in the DFT code, 3 runs (2 to 239 atoms): 8 to 22 s each on 16 vCPUs (AMD EPYC).", "r²SCAN single point, in the DFT code, 5 runs (2 to 240 atoms): 11 to 25 s each on 16 vCPUs (AMD EPYC).", "HSE06 single point, in the DFT code, 3 runs (2 to 100 atoms): 15 to 66 s each on 16 vCPUs (AMD EPYC).", "RPA+ single point on r²SCAN's orbitals, in the DFT code, 2 runs (99 to 100 atoms): 525 to 534 s each on 32 vCPUs (AMD EPYC).", "RPA+ single point, in the DFT code, 2 runs (2 atoms): 34 to 67 s each on 32 vCPUs (Intel Xeon).", "RPA+ single point on HSE06's orbitals, in the DFT code, 2 runs (99 to 100 atoms): 684 to 703 s each on 32 vCPUs (AMD EPYC).", "CCSD(T) within RPA+ single point on HSE06's orbitals, in the DFT code, 2 runs (99 to 100 atoms): 2,006 to 2,407 s each on 32 vCPUs (AMD EPYC).", "CCSD(T) within RPA+ single point, in the DFT code (2 atoms): 201 s on 32 vCPUs (Intel Xeon)."]}